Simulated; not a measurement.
{"formula": "FeRh4Zn2Ge", "space_group": "P4/mmm", "property": "orbital make-up of the electronic states", "method": {"name": "r²SCAN, with Löwdin's projections of the states", "program": "our DFT code", "known_error": "In our tests on 61 crystals, our DFT code and VASP agreed within 0.05 eV on a centre and 1 point on a share nine times in ten, but another choice of orbitals often changes a share by 10 to 60% of itself, and typically moves a centre by 0.1 eV, or by 0.3 for an early metal's d and 0.7 for a metal's p."}, "notes": ["Our DFT code projects the states on free atoms' orbitals, made orthogonal by Löwdin's method, and our own script averages over energy, so counts and shares are approximate.", "A shell's centre is the mean energy of the middle 80% of its filled states, over all its element's atoms, and its marks are the means around their 10% and 90% points. Its count includes its share of the bonds, so a formally empty shell has one too.", "In our tests against measurement (in arXiv:1505.05245 and arXiv:2007.11150), r²SCAN put the d states of Zn and Cd 1.6 to 3.2 eV too high.", "Energies are from the Fermi level, and states are counted down to −12 eV, or −17 for Zn 3d, Ge 4s and Ge 4p. A shell may have gaps between its marks, so its centre is a mean and needn't be a level. Weight in a distant band can pull a mark far out, and the centre too.", "Densities of states are of both spins, and are converged to about 5%, except beside narrow peaks and in dips. Those at the Fermi level are averaged over about 0.1 eV, so beside a steep edge they take in its tail.", "The rest of the states lies in shells that aren't named, such as most elements' outer s, or in no orbital, as between the atoms. Most metals' empty p shells aren't projected on, so their neighbours' counts and shares take in part of that weight.", "The remaining notes are on the crystal's structure and ground state.", "r²SCAN puts the magnetic metals Cr, Fe and Co too low in energy beside many of their compounds, so one that has been made can seem unstable, most of all where that element is among its competing phases.", "r²SCAN can give a metal moments that are too large, or that the real one lacks, and can choose the wrong order."], "values": {"filled_shells": {"Fe 3d": {"electrons_per_atom": 6.4, "centre_eV": -3.92, "lower_mark_eV": -5.4, "upper_mark_eV": -1.4}, "Rh 4d": {"electrons_per_atom": 8.6, "centre_eV": -2.8, "lower_mark_eV": -5.5, "upper_mark_eV": -1.1}, "Zn 3d": {"electrons_per_atom": 10.0, "centre_eV": -7.36, "lower_mark_eV": -7.6, "upper_mark_eV": -6.3}, "Ge 4s": {"electrons_per_atom": 1.4, "centre_eV": -10.01, "lower_mark_eV": -11.2, "upper_mark_eV": -4.6}, "Ge 4p": {"electrons_per_atom": 2.9, "centre_eV": -4.85, "lower_mark_eV": -7.6, "upper_mark_eV": -1.8}}, "states_at_the_fermi_level_per_eV_per_atom": 0.17, "mean_states_per_eV_per_atom_in_ranges_from_the_fermi_level": {"−1.5 to 0 eV": 0.71, "−0.3 to 0 eV": 0.23, "0 to 0.3 eV": 0.15, "0 to 1.5 eV": 0.61}, "shares_at_the_fermi_level_percent": {"Rh 4d": 53, "Fe 3d": 19, "Ge 4p": 7, "Ge 4s": 2, "Zn 3d": 1, "the rest": 18}, "states_at_the_fermi_level_per_eV_per_atom_of_its_element": {"Fe 3d": 0.26, "Rh 4d": 0.18, "Zn 3d": 0.007, "Ge 4s": 0.022, "Ge 4p": 0.097}}, "structure": {"cell": {"a": 4.222, "c": 5.976}, "sites": [["Fe", "1a", 0, 0, 0], ["Rh", "4i", 0, 0.5, 0.2545], ["Zn", "1b", 0, 0, 0.5], ["Zn", "1c", 0.5, 0.5, 0], ["Ge", "1d", 0.5, 0.5, 0.5]], "relaxed_in": "r²SCAN", "starting_structure": "a calculated one from the Open Quantum Materials Database"}, "ground_state": {"method": "r²SCAN", "program": "our DFT code", "energy_above_hull_meV_per_atom": 2, "magnetic_order": "ferromagnetic"}, "notes_on_the_results": {"notes": ["Within 1.5 eV of the Fermi level the density of states, per eV and atom and averaged over about 0.1 eV, is highest (1.35) at −1.40 eV. Within 1.5 eV of the Fermi level it is lowest (0.15) at +0.15 eV."]}, "run_times": {"this_property": ["Our DFT code, r²SCAN single point with density of states (8 atoms, 486 k-points, 2,816-point k-mesh for the density of states, spin-polarised): 33 s on 16 vCPUs (AMD EPYC)."]}}